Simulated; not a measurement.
{"formula": "BaSn(BO3)2", "space_group": "R-3", "property": "refractive index and optical absorption", "method": {"name": "r²SCAN by independent particles, moved to HSE06's gap, without excitons, local fields, phonons or spin–orbit coupling", "program": "dft", "known_error": "In our tests on 54 crystals with direct gaps over 1.2 eV, it missed the refractive index measured below the gap by 3% on average, while Abbe numbers were about a quarter too high, and absorption near the edge was often only half the measured."}, "notes": ["The remaining notes are on the crystal's structure and ground state.", "The gap in r²SCAN is typically 20 to 30% too narrow, by our tests."], "structure": {"cell": {"a": 5.039, "c": 17.624}, "sites": [["Ba", "3a", 0, 0, 0], ["Sn", "3b", 0, 0, 0.5], ["B", "6c", 0, 0, 0.2315], ["O", "18f", 0.0335, 0.4337, 0.9021]], "relaxed_in": "r²SCAN", "starting_structure": "a calculated one, made by putting other elements into a structure from the Materials Project or the Crystallography Open Database and relaxing it with the learned potential PET-OMat"}, "values": {"refractive_index_at_long_wavelengths": 1.71, "electronic_permittivity": 2.93, "refractive_index_at_589_nm": 1.73, "refractive_index_at_589_nm_by_polarisation": {"across c": 1.75, "along c": 1.69}, "birefringence_at_long_wavelengths": 0.058, "birefringence_at_589_nm": 0.062, "abbe_number": 60, "onset_of_direct_absorption_at_1_per_μm_eV": 6.33, "onset_above_band_gap_eV": 0.61, "onset_of_direct_absorption_at_10_per_μm_eV": 6.58, "direct_absorption_at_589_nm_per_μm": 0, "efficiency_of_an_ideal_solar_cell_0.5_μm_thick_by_direct_absorption_percent": 0.0}, "ground_state": {"method": "r²SCAN", "program": "dft", "energy_above_hull_meV_per_atom": 0, "magnetic_order": "none"}, "notes_on_the_results": {"notes": ["Every transition is moved up by 1.17 eV, which makes the least direct gap 6.00 eV, as in HSE06. The band gap in HSE06 is 5.72 eV, and without phonons nothing is absorbed between the two.", "The transition across r²SCAN's least direct gap, at Γ, is forbidden or nearly so: its Kane energy 2|p|²/m is under 0.01 eV. The first transition at that point whose mean Kane energy is 1 eV or more lies 0.40 eV higher.", "Direct absorption that is under 1 per μm, but can still matter in a thick piece, begins at the least direct gap of 6.00 eV.", "Some polarisation reaches 1 per μm at 6.32 eV, and at 6.56 eV all of them do, a spread of 0.24 eV. By axis, it is first reached at 6.32 eV across c and 6.56 eV along c.", "Up to 13 eV, the mean ε₂, smoothed, has peaks of 1.3 at 7.7 eV, 3.3 at 9.6 eV and 3.3 at 11.9 eV.", "The onsets share the error of HSE06's gap. In our tests on crystals other than halides to which it gave 4 to 6 eV, HSE06 missed 14 measured band gaps by 0.4 eV on average, nearly always too narrow, and 28 edges of absorption by as much, either way."]}, "run_times": {"this_property": ["HSE06 single point with band energies (10 atoms, 50 k-points, bands at 2 k-points): 10 s on 16 vCPUs (AMD EPYC).", "r²SCAN single point with independent-particle optics, 2 runs (10 atoms, 196 k-points): 6 s (1 k-point for the optics, 24 empty bands) and 2.9 min (35 empty bands) on 4 vCPUs.", "Together these used 15 vCPU-minutes."]}}